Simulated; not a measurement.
{"formula": "ZrTaZn4", "space_group": "F-43m", "property": "altermagnetism and spin splitting", "method": {"name": "r²SCAN", "program": "dft", "known_error": "Its classing of a given order agreed with a second analysis for all 137 antiferromagnets in our tests, so it is as sure as the calculated order and structure."}, "notes": ["The values leave out spin–orbit coupling.", "The remaining notes are on the crystal's structure and ground state.", "The magnetic orders were compared without spin–orbit coupling, which is strong on Ta, and can change which is lowest.", "r²SCAN can give a metal moments that are too large, or that the real one lacks, and can choose the wrong order."], "caution": "The crystal's structure or ground state is in some doubt; see the notes after the results.", "values": {"is_altermagnet": false, "largest_spin_moment_within_a_sphere_μB": 0.66}, "structure": {"cell": {"a": 7.197}, "sites": [["Zr", "4a", 0, 0, 0], ["Ta", "4c", 0.25, 0.25, 0.25], ["Zn", "16e", 0.6245, 0.6245, 0.6245]], "relaxed_in": "r²SCAN", "starting_structure": "a calculated one from the Alexandria database"}, "ground_state": {"method": "r²SCAN", "program": "dft", "energy_above_hull_meV_per_atom": 44, "magnetic_order": "antiferromagnetic"}, "notes_on_the_results": {"notes": ["In the calculated order, spins are opposed in 1/4 of the Ta–Zr pairs at 3.12 Å. The real crystal's pattern can be another.", "It isn't an altermagnet, since a translation takes one spin's atoms to the other's, which makes the two spins' bands the same at every k-point. None of the orders that were searched is one.", "The remaining notes are on the crystal's structure and ground state.", "In its magnetic order, a distortion strains the crystal by up to 0.8% and shifts atoms by up to 0.02 Å, which is averaged out in the structure that is given."]}}